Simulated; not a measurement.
{"formula": "Cs2KCuF6", "space_group": "Fm-3m", "property": "infrared spectrum", "method": {"name": "r²SCAN, from the harmonic vibrations at Γ and the Born charges, with those charges from Berry phases, and with the electronic permittivity in HSE06", "program": "dft", "known_error": "In our tests of r²SCAN on 200 measured infrared and Raman lines of 41 crystals, half of the frequencies were within 1.6% and nine in ten within 7%, soft ones worst, but no intensity was compared with a measurement; none of those tests was on a magnet."}, "notes": ["In our tests HSE06's electronic permittivity was 5% below the measured one in MnO, and 7 to 25% below PBEsol+U's in four oxides.", "By symmetry, the optical modes are A1g + Eg + 2T2g, seen in Raman spectra alone; 4T1u, seen in infrared spectra alone; and T1g + T2u, seen in neither.", "Only a few kinds of bond are examined in naming a mode's motion, so it may also stretch others.", "The magnetic order has less symmetry than the atoms, and the modes are averaged over its domains, so any splitting that it causes is left out.", "The lines are at their harmonic, transverse frequencies. Stability away from Γ wasn't calculated. Intensities are areas, averaged over directions and for a mole of the formula as it's written. A relative one has the largest as 100, and is null where symmetry forbids the line. Only the main shares of the kinetic energy are given.", "The remaining notes are on the crystal's structure and ground state.", "r²SCAN can choose the wrong magnetic order, or give one to a crystal that really has none."], "caution": "The crystal's structure or ground state is in some doubt; see the notes after the results.", "values": {"infrared_active_lines": 4, "strongest_line_cm-1": 465, "its_intensity_km_per_mol": 991, "total_intensity_km_per_mol": 1601, "highest_polar_longitudinal_frequency_cm-1": 509, "lines": [{"frequency_cm-1": 69, "symmetry": "T2g", "relative_intensity": null, "raman_active": true, "kinetic_energy": "Cs 100%"}, {"frequency_cm-1": 88, "symmetry": "T1g", "relative_intensity": null, "raman_active": false, "kinetic_energy": "F 100%", "motion": "turns CuF₆ groups"}, {"frequency_cm-1": 89, "symmetry": "T1u", "relative_intensity": 18, "raman_active": false, "kinetic_energy": "Cs 45%, F 29%, Cu 17%"}, {"frequency_cm-1": 163, "symmetry": "T1u", "relative_intensity": 35, "raman_active": false, "kinetic_energy": "K 79%, F 18%"}, {"frequency_cm-1": 189, "symmetry": "T2u", "relative_intensity": null, "raman_active": false, "kinetic_energy": "F 100%", "motion": "bends CuF₆ groups"}, {"frequency_cm-1": 243, "symmetry": "T2g", "relative_intensity": null, "raman_active": true, "kinetic_energy": "F 100%", "motion": "bends CuF₆ groups"}, {"frequency_cm-1": 279, "symmetry": "T1u", "relative_intensity": 9, "raman_active": false, "kinetic_energy": "F 66%, Cu 31%", "motion": "bends CuF₆ groups"}, {"frequency_cm-1": 381, "symmetry": "Eg", "relative_intensity": null, "raman_active": true, "kinetic_energy": "F 100%", "motion": "stretches Cu–F antisymmetrically"}, {"frequency_cm-1": 465, "symmetry": "T1u", "relative_intensity": 100, "raman_active": false, "kinetic_energy": "F 64%, Cu 35%", "motion": "stretches Cu–F antisymmetrically"}, {"frequency_cm-1": 491, "symmetry": "A1g", "relative_intensity": null, "raman_active": true, "kinetic_energy": "F 100%", "motion": "stretches Cu–F symmetrically"}]}, "structure": {"cell": {"a": 8.947}, "sites": [["Cs", "8c", 0.25, 0.25, 0.25], ["K", "4a", 0, 0, 0], ["Cu", "4b", 0.5, 0.5, 0.5], ["F", "24e", 0.2874, 0, 0]], "relaxed_in": "r²SCAN", "starting_structure": "a calculated one from the Materials Project"}, "ground_state": {"method": "r²SCAN", "program": "dft", "energy_above_hull_meV_per_atom": 0, "magnetic_order": "antiferromagnetic"}, "notes_on_the_results": {"notes": ["The Born charges, as means over directions and each element's atoms, are 1.34 for Cs, 1.39 for K, 2.26 for Cu and −1.06 for F. A line's dipole needn't follow from the mean Born charges, since their principal values run from −1.55 to −0.81 for F. A flat surface's strongest phonon polariton, at which the permittivity is −1, lies at 496 cm⁻¹.", "The remaining notes are on the crystal's structure and ground state.", "Without a U, the gap in r²SCAN of a compound with moments on an open d shell can be several times too narrow."]}, "run_times": {"this_property": ["r²SCAN finite-difference Γ-point phonons with their ground state (20 atoms, 49 k-points, spin-polarised): 83 s on 16 vCPUs (AMD EPYC).", "r²SCAN single point with Berry-phase polarisation, 9 runs (20 atoms, 5×5×5 k-mesh, spin-polarised): 11 to 43 s each on 16 vCPUs (AMD EPYC), summing to 4.1 min.", "HSE06 single point (20 atoms, 16 k-points, spin-polarised): 30 s on 16 vCPUs (AMD EPYC).", "HSE06 DFPT permittivity and Born charges with their ground state (20 atoms, 16 k-points, further k-points of its own for the field's response, spin-polarised): 2.3 min on 32 vCPUs (AMD EPYC).", "Together these used 2.8 vCPU-hours."]}}